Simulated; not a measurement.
{"series": "Core levels after a step on several surfaces: first SiH₄ dissociates at its bond to H; and in this step the fragment gives H to the face", "what_changes": "the surface", "about": "These values are gathered from the members' own records, and the series may have further members that aren't given here. A pair of members is compared in the methods that have both. The methods disagree on it if two put it in opposite orders, each by more than any stated margin, and it's otherwise too close to tell if one is within that margin. Signs are counted likewise. A percentage is null where the mean size is within the margin. Agreement between methods doesn't show that they're right.", "quantities": [{"quantity": "Si 2p3/2 binding energy from the Fermi level, in eV", "methods_and_checks": ["Plane-wave PAW DFT in VASP 6.6.1, as the difference of total energies with and without a core hole, corrected on a surface for the hole's periodic images. Each functional takes the same structure, which r²SCAN+rVV10 in our DFT code relaxed, mostly from a learned potential's proposal. Each element's binding energies are tied to one measured line, so the functionals' agreement on their size shows little, and it's their changes between members that test them. The runs have a frozen core, and on our test molecules r²SCAN's 2p shifts of Al, Si, P and S were on average 6 to 7% larger than all-electron PySCF's, by up to 0.6 eV, and some metals' were off by as large a share or more. A small shift whose initial- and final-state parts nearly cancel can be off by a larger one. A member with unlike atoms of an element gives the sort that its note names. Unless the quantity names an element, that atom can be of another element from one member to the next, as the one that binds comes first. Outside metals each face has its own zero, its vacuum level, so a change of binding energy between faces includes that of their potentials, and spectra wouldn't show it as it stands. Members can differ in their site and coverage, and their own records have the known errors."], "members": [{"member": "bare Al(111)", "note": "2p3/2 of Si in SiH2, bonded to 2 H, and to 2 Al of the surface; its own record has a doubt; its sort is unchecked against measurements", "r²SCAN": 98.8, "RPBE": 98.91, "PBEsol": 99.01}, {"member": "bare Co(0001)", "note": "2p3/2 of Si in SiH2, bonded to 2 H, and to 3 Co of the surface; its sort is unchecked against measurements", "r²SCAN": 99.27, "RPBE": 99.36, "PBEsol": 99.45}, {"member": "bare Cu(111)", "note": "2p3/2 of Si in SiH2, bonded to 2 H, and to 3 Cu of the surface; its sort is unchecked against measurements", "r²SCAN": 99.16, "RPBE": 99.25, "PBEsol": 99.34}, {"member": "bare Ir(111)", "note": "2p3/2 of Si in SiH, bonded to H, and to 3 Ir of the surface; its own record has a doubt; its sort is unchecked against measurements", "r²SCAN": 99.6, "RPBE": 99.64, "PBEsol": 99.72}, {"member": "bare Mo(110)", "note": "2p3/2 of Si in SiH2, bonded to 2 H, and to 4 Mo of the surface; its sort is unchecked against measurements", "r²SCAN": 99.11, "RPBE": 99.2, "PBEsol": 99.29}, {"member": "bare Rh(111)", "note": "2p3/2 of Si, bonded to 3 Rh of the surface; its own record has a doubt; its sort is unchecked against measurements", "r²SCAN": 98.59, "RPBE": 98.7, "PBEsol": 98.87}, {"member": "bare Ru(0001)", "note": "2p3/2 of Si in SiH, bonded to H, and to 3 Ru of the surface; its own record has a doubt; its sort is unchecked against measurements", "r²SCAN": 98.82, "RPBE": 98.9, "PBEsol": 99.01}, {"member": "bare Ta(110)", "note": "2p3/2 of Si in SiH2, bonded to 2 H, and to 4 Ta of the surface; its sort is unchecked against measurements", "r²SCAN": 98.74, "RPBE": 98.86, "PBEsol": 98.95}, {"member": "bare W(110)", "note": "2p3/2 of Si in SiH2, bonded to 2 H, and to 4 W of the surface; its sort is unchecked against measurements", "r²SCAN": 99.24, "RPBE": 99.31, "PBEsol": 99.4}], "agreement": {"margin": 0.1, "all methods": {"on_each_member's_sign": {"agree": 9, "disagree": 0}, "on_each_pair's_order": {"agree": 29, "disagree": 0, "too_close_to_tell": 7}}, "RPBE against r²SCAN": {"on_each_member's_sign": {"agree": 9, "disagree": 0}, "on_each_pair's_order": {"agree": 30, "disagree": 0, "too_close_to_tell": 6}, "mean_difference": 0.0889, "mean_absolute_difference_as_percent_of_the_mean_size": 0.1, "mean_absolute_difference_in_changes_between_members_as_percent_of_their_mean_size": 7.3}, "PBEsol against r²SCAN": {"on_each_member's_sign": {"agree": 9, "disagree": 0}, "on_each_pair's_order": {"agree": 29, "disagree": 0, "too_close_to_tell": 7}, "mean_difference": 0.19, "mean_absolute_difference_as_percent_of_the_mean_size": 0.2, "mean_absolute_difference_in_changes_between_members_as_percent_of_their_mean_size": 12.6}}}, {"quantity": "shift from the substrate's own line, of a surface atom that the species has changed, in eV", "methods_and_checks": ["Plane-wave PAW DFT in VASP 6.6.1, as the difference of total energies with and without a core hole, corrected on a surface for the hole's periodic images. Each functional takes the same structure, which r²SCAN+rVV10 in our DFT code relaxed, mostly from a learned potential's proposal. Each element's binding energies are tied to one measured line, so the functionals' agreement on their size shows little, and it's their changes between members that test them. The runs have a frozen core, and on our test molecules r²SCAN's 2p shifts of Al, Si, P and S were on average 6 to 7% larger than all-electron PySCF's, by up to 0.6 eV, and some metals' were off by as large a share or more. A small shift whose initial- and final-state parts nearly cancel can be off by a larger one. A member with unlike atoms of an element gives the sort that its note names. Unless the quantity names an element, that atom can be of another element from one member to the next, as the one that binds comes first. Outside metals each face has its own zero, its vacuum level, so a change of binding energy between faces includes that of their potentials, and spectra wouldn't show it as it stands. Members can differ in their site and coverage, and their own records have the known errors."], "members": [{"member": "bare Al(111)", "note": "2p3/2 of surface Al bonded to 9 Al, and to Si of the species; its own record has a doubt; its sort is unchecked against measurements", "r²SCAN": -0.12, "RPBE": -0.07, "PBEsol": -0.05}, {"member": "bare Co(0001)", "note": "2p3/2 of surface Co bonded to H and 9 Co, and to Si of the species; its own record has a doubt; its sort is unchecked against measurements", "r²SCAN": 0.01, "RPBE": -0.05, "PBEsol": -0.08}, {"member": "bare Cu(111)", "note": "2p3/2 of surface Cu bonded to 9 Cu, and to Si of the species; its sort is unchecked against measurements", "r²SCAN": 0.21, "RPBE": 0.22, "PBEsol": 0.22}, {"member": "bare Ir(111)", "note": "4f7/2 of surface Ir bonded to H and 9 Ir, and to Si of the species; its own record has a doubt; its sort is unchecked against measurements", "r²SCAN": -0.31, "RPBE": -0.31, "PBEsol": -0.33}, {"member": "bare Mo(110)", "note": "3d5/2 of surface Mo bonded to H and 10 Mo, and to Si of the species; its sort is unchecked against measurements", "r²SCAN": -0.18, "RPBE": -0.19, "PBEsol": -0.21}, {"member": "bare Rh(111)", "note": "3d5/2 of surface Rh bonded to H and 9 Rh, and to Si of the species; its own record has a doubt; its sort is unchecked against measurements", "r²SCAN": -0.23, "RPBE": -0.24, "PBEsol": -0.27}, {"member": "bare Ru(0001)", "note": "3d5/2 of surface Ru bonded to H and 9 Ru, and to Si of the species; its own record has a doubt; its sort is unchecked against measurements", "r²SCAN": -0.34, "RPBE": -0.33, "PBEsol": -0.35}, {"member": "bare Ta(110)", "note": "4f7/2 of surface Ta bonded to H and 10 Ta, and to Si of the species; its sort is unchecked against measurements", "r²SCAN": 0.24, "RPBE": 0.22, "PBEsol": 0.22}, {"member": "bare W(110)", "note": "4f7/2 of surface W bonded to H and 10 W, and to Si of the species; its sort is unchecked against measurements", "r²SCAN": -0.22, "RPBE": -0.22, "PBEsol": -0.23}], "agreement": {"margin": 0.1, "all methods": {"on_each_member's_sign": {"agree": 7, "disagree": 0, "too_close_to_tell": 2}, "on_each_pair's_order": {"agree": 25, "disagree": 0, "too_close_to_tell": 11}}, "RPBE against r²SCAN": {"on_each_member's_sign": {"agree": 7, "disagree": 0, "too_close_to_tell": 2}, "on_each_pair's_order": {"agree": 25, "disagree": 0, "too_close_to_tell": 11}, "mean_difference": -0.00333, "mean_absolute_difference_as_percent_of_the_mean_size": 9.1, "mean_absolute_difference_in_changes_between_members_as_percent_of_their_mean_size": 13.0}, "PBEsol against r²SCAN": {"on_each_member's_sign": {"agree": 7, "disagree": 0, "too_close_to_tell": 2}, "on_each_pair's_order": {"agree": 25, "disagree": 0, "too_close_to_tell": 11}, "mean_difference": -0.0156, "mean_absolute_difference_as_percent_of_the_mean_size": 16.1, "mean_absolute_difference_in_changes_between_members_as_percent_of_their_mean_size": 18.8}}}]}